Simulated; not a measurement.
{"formula": "Hf(HPO4)2·H2O", "space_group": "P2_1/c", "property": "point defect", "of": {"defect": "F on O's site", "site": ["O", "4e", 0.437, 0.0377, 0.5737]}, "method": {"name": "r²SCAN+rVV10 supercell at one k-point, searched from several starting structures in PBEsol, corrected for its size, and set against HSE06's band edges", "program": "VASP 6.6.1, with our DFT code for the band edges and the permittivity, and pydefect 0.10.1 for the correction"}, "notes": ["Only the nearest neighbours are listed, so longer bonds may be left out.", "The remaining notes are on the crystal's structure and ground state.", "The gap in r²SCAN+rVV10 is typically 20 to 30% too narrow, by our tests."], "caution": "Some of these results are doubtful; see the notes after them.", "values": {"stable_charges": null, "transition_levels": null, "formation_energy_with_fermi_level_at_valence_band_top_eV": null, "formation_energy_with_fermi_level_in_mid_gap_eV": null}, "structure": {"cell": {"a": 8.872, "b": 5.125, "c": 16.065, "beta": 111.76}, "sites": [["Hf", "4e", 0.2412, 0.2498, 0.4892], ["H", "4e", 0.16, 0.1012, 0.2437], ["H", "4e", 0.2073, 0.6189, 0.2508], ["H", "4e", 0.3251, 0.77, 0.3305], ["H", "4e", 0.4286, 0.7416, 0.7302], ["P", "4e", -0.0057, 0.7502, 0.3845], ["P", "4e", 0.4779, 0.757, 0.6074], ["O", "4e", 0.0476, 0.0296, 0.9112], ["O", "4e", 0.0933, 0.2416, 0.7207], ["O", "4e", 0.1243, 0.1554, 0.5737], ["O", "4e", 0.138, 0.5642, 0.9068], ["O", "4e", 0.2719, 0.722, 0.7658], ["O", "4e", 0.3336, 0.5785, 0.5622], ["O", "4e", 0.3704, 0.1668, 0.908], ["O", "4e", 0.437, 0.0377, 0.5737], ["O", "4e", 0.4769, 0.2459, 0.7893]], "relaxed_in": "r²SCAN+rVV10", "starting_structure": "a calculated one from the Materials Project"}, "ground_state": {"method": "r²SCAN+rVV10", "program": "our DFT code", "energy_above_hull_meV_per_atom": 0, "magnetic_order": "none"}, "notes_on_the_results": {"notes": ["Charges from +1 to −3 were calculated, in a supercell of 128 atoms whose images lie 10.2 Å apart. There, at one mean-value k-point, away from Γ, VASP relaxed 20 defect structures with PBEsol, and then, with r²SCAN+rVV10, the best at each charge that the defect held. A relaxation stops, often at its first step in the second functional, once it is predicted to gain under 4 meV more in the first or 8 meV in the second, and that gain is counted. One that runs out of steps may have up to 50 meV left. The size correction (after Kumagai and Oba) uses a static permittivity of 5.3 to 7.5 by axis. Of two sites it is on the one that is lowest at a charge of +1, by 0.05 eV in PBEsol. Its other charges were started only there, and on another site its levels may differ. Of the nine sites that O has, only three were calculated.", "The band edges are HSE06's, by our DFT code, 7.7 eV apart. Aligned by the mean electrostatic potential, HSE06's valence-band top lies 0.85 eV below r²SCAN+rVV10's, and its conduction-band bottom 0.52 eV above r²SCAN+rVV10's, whose gap is 6.31 eV with the supercell's settings. These values leave out spin–orbit coupling, which narrows the ground state's gap by 0.05 eV. Unless it is said below, a deep level stays put while those edges move, so its depth changes by that edge's shift.", "The defect's levels aren't settled, since at a charge of 0, −1, −2 and −3 a run didn't finish or didn't settle.", "The study goes on without counting those runs of the defect, so none of the numbers below is settled. That leaves no calculated state at a charge of −3, though one there may be stable. It may lie far lower, so any formation energy below may be far too high, and any charge beyond those that were calculated is a guess. As the Fermi level rises through the gap, the defect's charge goes from +1 to −1, then −2. (+1/−1) lies 4.49 eV above the valence-band top and 3.19 eV below the conduction-band bottom. It takes more than one electron at once (negative U), and there the charge 0 lies 0.41 eV higher. (−1/−2) lies 7.58 eV above the valence-band top and 0.09 eV below the conduction-band bottom. A missing state could only deepen the donor level.", "At a charge of +1, it has 1 P at 1.64 Å and 1 Hf at 2.29 Å, where O had 1 P at 1.53 Å and 1 Hf at 2.07 Å. At a charge of −1, it has 1 H at 1.61 Å and 1 Hf at 2.05 Å, where O had 1 P at 1.53 Å and 1 Hf at 2.07 Å (of which 1 P is now 2.55 Å away), and lies 1.3 Å off the site. At a charge of −2, with one unpaired electron and 71% of the atoms' spin on one Hf, it has 1 H at 1.48 Å and 1 Hf at 2.13 Å, where O had 1 P at 1.53 Å and 1 Hf at 2.07 Å (of which 1 P is now 2.50 Å away), and lies 1.4 Å off the site, and 2 H atoms have moved 0.5 to 0.7 Å off their sites.", "Formation energy, not settled: 1.78 eV with the Fermi level in mid-gap (−2.06 eV at the valence-band top and −0.85 eV at the conduction-band bottom), under the conditions of growth that favour the defect most, with chemical potentials, counted from the elements at 0 K, of −2.94 eV for F and −1.87 eV for O, in equilibrium with H₂ gas at 1000 K and 1 bar, solid (H₃PO₄)₂·H₂O from the Materials Project, solid (H₃O)₂HfF₆ (structure by analogy) and solid HfP₂O₆F₂ from OQMD. Where the energy is below zero, the defect would form until it had moved the Fermi level.", "At a charge of −1 the defect can capture a hole from the valence-band top, which frees 4.07 eV. Its luminescence isn't settled, since its levels aren't, so these numbers are only for information. The atoms then move, by 10.9 amu^½ Å in mass-weighted distance, and give 2.12 eV to phonons, so the emission peaks at 1.96 eV. Of that relaxation, 0.38 eV is the correction for the cell's size, mostly for the ions' polarisation beyond it. The motion and its forces are only those within the cell. By the forces that set off that motion, the phonons' mean energy is 72 meV, and so the Huang–Rhys factor is 29. That makes the band 0.92 eV wide at half its height in the cold, and 0.98 eV at 300 K. The two states' parabolas cross 0.45 eV up, which is the classical barrier to capture without light. Any error in HSE06's gap passes into these energies. This capture is at the level (0/−1), 4.07 eV above the valence-band top and 3.60 eV below the conduction-band bottom. That isn't among the levels above, since the state at a charge of 0 misses being stable by 0.41 eV where it comes nearest. In that state, with one unpaired electron and 43% of the atoms' spin on one P, it has 1 H at 1.85 Å and 1 Hf at 1.96 Å, where O had 1 P at 1.53 Å and 1 Hf at 2.07 Å (of which 1 P is now 2.84 Å away), and lies 0.5 Å off the site, and one P atom has moved 0.9 Å away from the defect's site.", "At a charge of 0, −1, −2 and −3 at least one starting structure didn't settle, or rearranged the whole cell, and is left out. It didn't settle on every site, so a lower one may have been missed. That near the conduction-band bottom, and at so high a charge, (−1/−2) may not lie in the gap at all, given the error of the correction for the cell's size."], "on_the_method": {"known_error": "Twenty donors' levels were 0.15 eV from measured ones on average, but the seven deeper than 0.1 eV were 0.4 off and the worst 1.4; formation energies were 0.5 eV off for Schottky and Frenkel pairs, nearly all in halides, and a like calculation of neutral oxygen vacancies was 0.8 eV off."}}, "run_times": {"this_property": ["Our DFT code, r²SCAN single point, 2 runs (64 atoms): 12 s (18 k-points) and 21 s (60 k-points) on 16 vCPUs (AMD EPYC).", "Our DFT code, r²SCAN single point with band energies, 3 runs (64 atoms): from 10 s (30 k-points, bands at 4 k-points) to 25 s (18 k-points, bands at 21 k-points) on 16 vCPUs (AMD EPYC), summing to 55 s.", "Our DFT code, HSE06 single point with band energies (64 atoms, 8 k-points, bands at 1 k-point): 4.8 min on 16 vCPUs (AMD EPYC).", "Our DFT code, r²SCAN DFPT Γ-point phonons, permittivity and Born charges with their ground state (64 atoms, 18 k-points): 85 min on 16 vCPUs (AMD EPYC).", "pydefect, finite-size charge corrections, 13 runs: 2 to 3 s each on 4 vCPUs (AMD EPYC), summing to 29 s.", "Its runs, timed or not, include those on the perfect crystal, and any on an element, but not those behind its hull of competing phases."]}}